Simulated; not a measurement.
{"formula": "AgBS2", "space_group": "R3c", "property": "point defect", "of": {"defect": "interstitial B"}, "method": {"name": "r²SCAN supercell at one k-point, searched from several starting structures in PBEsol, corrected for its size, and set against HSE06's band edges", "program": "VASP 6.6.1, with our DFT code for the band edges and the permittivity, and pydefect 0.10.1 for the correction"}, "notes": ["Charges from +3 to −3 were calculated, in a supercell of 48 atoms whose images lie 10.2 Å apart. There, at one mean-value k-point, away from Γ, VASP relaxed 13 defect structures with PBEsol, and then, with r²SCAN, the best at each charge that the defect held. A relaxation stops, often at its first step in the second functional, once it is predicted to gain under 4 meV more in the first or 8 meV in the second, and that gain is counted. One that runs out of steps may have up to 50 meV left. The size correction (after Kumagai and Oba) uses a static permittivity of 5.0 to 7.4 by axis.", "Each charge's spin was chosen at a k-point that splits degenerate levels, and in PBEsol unless another came close there, so a higher one may be the true one. Only its likeliest places were calculated, so a lower one may have been missed. Only the nearest neighbours are listed, so longer bonds may be left out.", "The remaining notes are on the crystal's structure and ground state.", "r²SCAN puts Cu's and Ag's filled d levels too high, so such a compound's gap is typically 0.6 to 1.1 eV too narrow, and can close."], "caution": "Some of these results are doubtful; see the notes after them.", "structure": {"cell": {"a": 15.517, "c": 7.322}, "sites": [["Ag", "18b", 0.0131, 0.4686, 0], ["B", "18b", 0.021, 0.1208, 0.6265], ["S", "18b", 0.0429, 0.2461, 0.6417], ["S", "18b", 0.131, 0.0229, 0.1217]], "relaxed_in": "r²SCAN", "starting_structure": "a guess, made by putting other elements into another crystal's structure, and relaxing or resizing it with learned potentials"}, "values": {"stable_charges": null, "transition_levels": null, "formation_energy_with_fermi_level_at_valence_band_top_eV": null, "formation_energy_with_fermi_level_in_mid_gap_eV": null}, "ground_state": {"method": "r²SCAN", "program": "our DFT code", "energy_above_hull_meV_per_atom": 0, "magnetic_order": "none"}, "notes_on_the_results": {"notes": ["The band edges are HSE06's, by our DFT code, 3.0 eV apart. Aligned by the mean electrostatic potential, HSE06's valence-band top lies 0.47 eV below r²SCAN's, and its conduction-band bottom 0.24 eV above r²SCAN's, whose gap is 2.33 eV with the supercell's settings. Unless it is said below, a deep level stays put while those edges move, so its depth changes by that edge's shift.", "The defect's levels aren't settled, since at a charge of +2, +1, −1 and −2 the whole cell rearranged. Started from the same rearrangement, the perfect supercell gains nothing that matters in PBEsol, so the rearrangement is the defect's own, and reaches too far for this cell.", "The study goes on without counting those runs of the defect, so none of the numbers below is settled. That leaves no calculated state at a charge of +2, −1 and −2, though one there may be stable. It may lie far lower, so any formation energy below may be far too high, and any charge beyond those that were calculated is a guess. As the Fermi level rises through the gap, the defect's charge goes from +3 to +1, then 0. (+3/+1) isn't settled: at a charge of +2, a state that holds its electron may be missing. Whatever that state's energy, the charges +3 and +1 cross 0.24 eV above the valence-band top and 2.80 eV below the conduction-band bottom. The charge of +1 may not be stable at all, since the state at a charge of +2 may lie lower. (+1/0) lies 0.91 eV above the valence-band top and 2.12 eV below the conduction-band bottom.", "At a charge of +3, it has 3 S at 1.80 to 1.87 Å, and one S atom has moved 1.4 Å towards it. At a charge of +1, it has 1 S at 1.78 Å and 1 Ag at 2.05 Å, and one S atom has moved 1.1 Å away from it. At a charge of 0, with one unpaired electron and 49% of the atoms' spin on one B and one Ag, it has 1 S at 1.81 Å, and 2 Ag atoms have moved 1.8 Å towards it.", "Formation energy, not settled: 3.50 eV with the Fermi level in mid-gap (2.11 eV at the valence-band top and 3.50 eV at the conduction-band bottom), under the conditions of growth that favour the defect most, with a chemical potential, counted from the element at 0 K, of −0.54 eV for B, in equilibrium with elemental Ag and solid B₂S₃ from our own calculations. Under the conditions that favour it least, it costs 0.48 eV more.", "At a charge of +1 the defect can capture an electron from the conduction-band bottom, which frees 2.12 eV. Its luminescence isn't settled, since its levels aren't, so these numbers are only for information. The atoms then rearrange, by 38.2 amu^½ Å in mass-weighted distance, and give 0.80 eV to phonons, so the emission peaks at 1.32 eV. Of that relaxation, 0.07 eV is the correction for the cell's size, mostly for the ions' polarisation beyond it. The motion and its forces are only those within the cell. An atom moves by 1.5 Å or more, so that distance is too long if a like site lies nearer. By the forces that set off that motion, the phonons' mean energy is 30 meV, and so the Huang–Rhys factor is 27. That makes the band 0.37 eV wide at half its height in the cold, and 0.51 eV at 300 K. The two states' parabolas cross 0.54 eV up, which is the classical barrier to capture without light. Any error in HSE06's gap passes into these energies.", "At a charge of +3, +2, +1, −2 and −3 at least one starting structure didn't settle, or rearranged the whole cell, and is left out. Not every starting structure settled in the search for a distortion that traps an electron at a charge of +3, so a lower state at a charge of +2 may have been missed.", "These further numbers aren't settled. States at a charge of +2, +1, −1 and −2 aren't counted, since the whole cell rearranged. If they are counted, then by r²SCAN's own states, at +3, +2, +1, 0, −1 and −2, (+3/+1) lies 0.08 eV above the valence-band top, the metastable (+3/+2) lies 0.16 eV above the valence-band top, (+1/0) lies 1.23 eV above the valence-band top, (0/−1) lies 1.23 eV below the conduction-band bottom, (−1/−2) lies 0.09 eV below the conduction-band bottom and the uncounted state at a charge of +2 misses being stable by 0.09 eV. At a charge of +2 the search for a trapped electron found one that is bound by 2.83 eV, but its level reached the gap's other edge, where this method can't follow it.", "The remaining notes are on the crystal's structure and ground state.", "Only estimates put some other structures of this formula higher, so one may still be lower. They rest partly on stored DFT results in our DFT code's r²SCAN+rVV10, shifted by a fit to the scale of our DFT code's r²SCAN, and partly on a structure that a learned potential relaxed, and DFT didn't."], "on_the_method": {"known_error": "This sort of defect wasn't checked systematically, but donors' levels deeper than 0.1 eV were 0.4 eV from measured ones on average, and anion vacancies' 0.6 eV; formation energies were 0.5 eV off for Schottky and Frenkel pairs, nearly all in halides, and a like calculation of neutral oxygen vacancies was 0.8 eV off."}}, "run_times": {"this_property": ["Our DFT code, r²SCAN single point (24 atoms, 28 k-points): 29 s on 4 vCPUs (Intel Xeon).", "Our DFT code, HSE06 single point with band energies (24 atoms, 28 k-points, bands at 2 k-points): 3.8 min on 16 vCPUs (AMD EPYC).", "Our DFT code, r²SCAN single point with band energies (24 atoms, 54 k-points, bands at 4 k-points): 52 s on 4 vCPUs (Intel Xeon).", "Our DFT code, r²SCAN DFPT Γ-point phonons, permittivity and Born charges with their ground state (24 atoms, 32 k-points, further k-points of its own for the field's response): 95 s on 16 vCPUs (AMD EPYC).", "pydefect, finite-size charge corrections, 28 runs: 2 to 4 s each on 4 vCPUs (Intel Xeon), summing to 68 s.", "Its runs, timed or not, include those on the perfect crystal, and any on an element, but not those behind its hull of competing phases."]}}